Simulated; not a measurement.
{"formula": "YPt2ZnGa2", "space_group": "P-3m1", "property": "orbital make-up of the electronic states", "method": {"name": "r²SCAN, with Löwdin's projections of the states", "program": "our DFT code", "known_error": "In our tests on 61 crystals, our DFT code and VASP agreed within 0.05 eV on a centre and 1 point on a share nine times in ten, but another choice of orbitals often changes a share by 10 to 60% of itself, and typically moves a centre by 0.1 eV, or by 0.3 for an early metal's d and 0.7 for a metal's p."}, "notes": ["Our DFT code projects the states on free atoms' orbitals, made orthogonal by Löwdin's method, and our own script averages over energy, so counts and shares are approximate.", "A shell's centre is the mean energy of the middle 80% of its filled states, over all its element's atoms, and its marks are the means around their 10% and 90% points. Its count includes its share of the bonds, so a formally empty shell has one too.", "In our tests against measurement (in arXiv:1505.05245 and arXiv:2007.11150), r²SCAN put the d states of Zn and Cd 1.6 to 3.2 eV too high.", "Energies are from the Fermi level, and states are counted down to −12 eV, or −17 for Y 4d, Zn 3d, Ga 4s and Ga 4p. A shell may have gaps between its marks, so its centre is a mean and needn't be a level. Weight in a distant band can pull a mark far out, and the centre too.", "Densities of states are of both spins, and are converged to about 5%, except beside narrow peaks and in dips. Those at the Fermi level are averaged over about 0.1 eV, so beside a steep edge they take in its tail.", "The rest of the states lies in shells that aren't named, such as most elements' outer s, or in no orbital, as between the atoms. Most metals' empty p shells aren't projected on, so their neighbours' counts and shares take in part of that weight.", "The d shell of Y is wide enough to take in part of the neighbours' states, so its weight in the filled states and at the Fermi level can be too high.", "These states are calculated without spin–orbit coupling, which would split Pt 5d."], "values": {"filled_shells": {"Y 4d": {"electrons_per_atom": 2.0, "centre_eV": -2.93, "lower_mark_eV": -7.0, "upper_mark_eV": -0.4}, "Pt 5d": {"electrons_per_atom": 9.0, "centre_eV": -3.78, "lower_mark_eV": -5.6, "upper_mark_eV": -2.4}, "Zn 3d": {"electrons_per_atom": 10.0, "centre_eV": -7.82, "lower_mark_eV": -8.2, "upper_mark_eV": -7.1}, "Ga 4s": {"electrons_per_atom": 1.3, "centre_eV": -7.2, "lower_mark_eV": -9.7, "upper_mark_eV": -1.9}, "Ga 4p": {"electrons_per_atom": 2.5, "centre_eV": -3.7, "lower_mark_eV": -7.5, "upper_mark_eV": -0.6}}, "states_at_the_fermi_level_per_eV_per_atom": 0.38, "mean_states_per_eV_per_atom_in_ranges_from_the_fermi_level": {"−1.5 to 0 eV": 0.35, "−0.3 to 0 eV": 0.39, "0 to 0.3 eV": 0.4, "0 to 1.5 eV": 0.39}, "shares_at_the_fermi_level_percent": {"Ga 4p": 38, "Y 4d": 25, "Pt 5d": 21, "Ga 4s": 5, "Zn 3d": 1, "the rest": 11}, "states_at_the_fermi_level_per_eV_per_atom_of_its_element": {"Y 4d": 0.58, "Pt 5d": 0.24, "Zn 3d": 0.013, "Ga 4s": 0.054, "Ga 4p": 0.44}}, "structure": {"cell": {"a": 4.321, "c": 6.528}, "sites": [["Y", "1a", 0, 0, 0], ["Pt", "2d", "1/3", "2/3", 0.2915], ["Zn", "1b", 0, 0, 0.5], ["Ga", "2d", "1/3", "2/3", 0.7042]], "relaxed_in": "r²SCAN", "starting_structure": "a calculated one from the Alexandria database"}, "ground_state": {"method": "r²SCAN", "program": "our DFT code", "energy_above_hull_meV_per_atom": 43, "magnetic_order": "none"}, "notes_on_the_results": {"notes": ["Within 1.5 eV of the Fermi level the density of states, per eV and atom and averaged over about 0.1 eV, is highest (0.46) at +0.75 eV. Within 1.5 eV of the Fermi level it is lowest (0.27) at +1.45 eV."]}, "run_times": {"this_property": ["Our DFT code, r²SCAN single point with density of states (6 atoms, 600 k-points, 3,240-point k-mesh for the density of states): 13 s on 16 vCPUs (AMD EPYC)."]}}